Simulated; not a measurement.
{"material": "R-3m PtTe(0001) on Pnnm CuSe₂(001)", "family": "joints between two conductors", "design": {"substrate": "CuSe2", "film": "PtTe", "fit": 1}, "method": "One abrupt interface between two stoichiometric slabs in vacuum, at 0 K, with the film strained to the substrate. Indices are on the axes of each space group's standard setting. Each crystal was relaxed beforehand in r²SCAN+rVV10 in VASP. The learned potential PET-MAD ranked its faces and endings, and with D3 chose the arrangement, and but for magnetic metals and some other magnets set the film's thinning and inner displacements and each slab's far face, which DFT holds as they are. r²SCAN+rVV10 in our DFT code (PAW, 480 eV, dipole correction) relaxed up to 6 Å on each side of the interface, and the same atoms of each slab alone, for up to three pairs of endings. The values are those of the pair with the highest work of separation less the cost of its two cuts, which is the potential's less what the bare slabs gain in DFT.", "check_against_measurements": {"summary": "The works were compared with published values for 30 pairs. The 6 pairs of solid elements, whose values rest on estimated surface energies, were 0.27 J/m² off (root mean square), but the 24 of a metal on a carbide, nitride or boride, mostly measured as liquid drops and then raised by 28% (the median by which the solid metals' calculated surface energies exceed their liquids' measured surface tensions), were 1.3 J/m² too high on average, and their differences hardly beat predicting none (1.15 against 1.26 J/m²). The work functions of 41 faces, nearly all of elements, were 0.31 eV off, and 0.11 eV too low on average. Works between other compounds, and the distance, are unchecked. About a fifth of the library was added after this comparison: most of its magnets, ordered alloys and semimetals, every crystal of over 24 atoms, and those with Pr, Nd or a noble gas.", "properties": {"work of separation": {"bar": "missed, with an error in a change of 1.18 J/m², against a bar of 0.45 and 1.44 for predicting no change", "least_change_taken_as_resolved": "1.45 J/m²"}, "contact potential": {"bar": "missed, with an error in a change of 0.41 eV, against a bar of 0.30 and 0.82 for predicting no change", "least_change_taken_as_resolved": "0.45 eV"}}}, "warnings": ["Nothing tests how far the two crystals would react in time, or whether this interface could be grown. Other faces, endings or oxygen contents can give very different values."], "substrate": {"formula": "CuSe2", "space_group": "Pnnm", "lattice_lengths_A": [5.006, 6.195, 3.737], "face": "(001)", "cells_in_the_ending": 1, "outer_planes_before_relaxing": "CuSe₂, CuSe₂ at 1.9 Å", "on_the_relaxed_bare_face": "each element's outermost atom lies at a depth of 0.0 Å for Se and 0.4 Å for Cu", "bare_work_function_eV": 5.23}, "film": {"formula": "PtTe", "space_group": "R-3m", "lattice_lengths_A": [3.96, 3.96, 20.328], "face": "(0001)", "cells_in_the_ending": 1, "outer_planes_before_relaxing": "Te, Pt at 1.2 Å, Pt at 2.7 Å", "on_the_relaxed_bare_face": "each element's outermost atom lies at a depth of 0.0 Å for Te and 1.2 Å for Pt", "note": "The lattice lengths are the unstrained crystal's, and the bare levels the strained film's.", "bare_work_function_eV": 4.8}, "fit": "9 cells of PtTe(0001) on 4 of CuSe₂(001), with [11-20] along [210], in 124.1 Å² and 156 atoms; the film is strained by +4.3% and −2.7% in the plane and −0.5% along its normal", "values": {"work_of_separation_J_per_m2": 0.47, "shortest_distance_across_A": 2.7, "contact_potential_eV": -0.43}, "standard_errors": {}, "definitions": {"work_of_separation_J_per_m2": "The energy to part the interface into two relaxed slabs, with the film still strained.", "shortest_distance_across_A": "The shortest distance between an atom of the substrate and one of the film.", "contact_potential_eV": "The film's work function less the substrate's, on the bare faces that join."}, "search": ["the learned potential PET-MAD, with D3's dispersion, relaxed 32 placings, and has a work of separation of 0.50 J/m² for this one", "CuSe₂ ends, before relaxing and in one cell of its face, in CuSe₂, CuSe₂ at 1.9 Å", "PtTe ends, before relaxing and in one cell of its face, in Te, Pt at 1.2 Å, Pt at 2.7 Å"], "other_endings": [], "bonding": "shortest distance across 2.70 Å (Te–Cu, the film's atom first); contacts within 1.17 times their covalent radii and 0.7 Å of both atoms' shortest: Te–Cu 1.6 per nm² at 2.70–2.72 Å, Te–Se 1.6 per nm² at 2.91–2.96 Å", "structure": {"cell_A": [[10.012, 6.195, 0.0], [-10.012, 6.195, 0.0], [0.0, 0.0, 38.4]], "symbols": "Cu Se Se Cu Se Se Cu Se Se Cu Se Se Cu Se Se Cu Se Se Cu Se Se Cu Se Se Cu Se Se Cu Se Se Cu Se Se Cu Se Se Cu Se Se Cu Se Se Cu Se Se Cu Se Se Cu Se Se Cu Se Se Cu Se Se Cu Se Se Cu Se Se Cu Se Se Cu Se Se Cu Se Se Cu Se Se Cu Se Se Cu Se Se Cu Se Se Te Pt Pt Te Te Pt Pt Te Te Pt Pt Te Te Pt Pt Te Te Pt Pt Te Te Pt Pt Te Te Pt Pt Te Te Pt Pt Te Te Pt Pt Te Te Pt Pt Te Te Pt Pt Te Te Pt Pt Te Te Pt Pt Te Te Pt Pt Te Te Pt Pt Te Te Pt Pt Te Te Pt Pt Te Te Pt Pt Te", "substrate_atoms": 84, "positions_from_the_learned_potential_A": [[-5.01, 6.19, 7.42], [-0.85, 10.1, 6.94], [-4.16, 8.48, 6.94], [-2.5, 9.29, 8.72], [6.63, 5.41, 8.93], [-1.63, 6.97, 8.93], [-5.01, 6.19, 10.72], [-0.93, 10.0, 10.71], [-4.08, 8.58, 10.71], [-2.5, 9.29, 12.58], [6.58, 5.49, 12.58], [-1.57, 6.9, 12.58], [-4.97, 6.19, 14.48], [-0.91, 10.0, 14.42], [-4.05, 8.56, 14.44], [-2.48, 9.28, 16.37], [6.64, 5.42, 16.2], [-1.58, 6.92, 16.43], [-5.12, 6.2, 18.1], [-0.9, 10.11, 18.11], [-4.17, 8.53, 18.13], [-0.0, 12.38, 7.42], [4.15, 3.9, 6.94], [0.85, 2.29, 6.94], [2.5, 3.1, 8.72], [1.62, 5.41, 8.93], [-6.63, 6.97, 8.93], [-0.0, 12.39, 10.72], [4.08, 3.8, 10.71], [0.93, 2.39, 10.71], [2.5, 3.1, 12.58], [1.57, 5.49, 12.58], [-6.58, 6.9, 12.58], [-10.0, 6.19, 14.44], [4.11, 3.8, 14.42], [0.9, 2.4, 14.42], [2.51, 3.1, 16.27], [1.59, 5.43, 16.3], [-6.58, 6.96, 16.3], [-0.02, 12.36, 17.73], [4.13, 3.94, 18.13], [0.91, 2.24, 18.13], [-0.0, 6.19, 7.42], [-5.86, 3.9, 6.94], [0.85, 8.48, 6.94], [2.5, 9.29, 8.72], [-8.39, 5.41, 8.93], [3.38, 6.97, 8.93], [-0.0, 6.19, 10.72], [-5.93, 3.8, 10.71], [0.93, 8.58, 10.71], [2.5, 9.29, 12.58], [-8.44, 5.49, 12.58], [3.43, 6.9, 12.58], [-0.03, 6.19, 14.48], [-5.92, 3.83, 14.41], [0.92, 8.56, 14.41], [2.52, 9.29, 16.34], [-8.36, 5.43, 16.22], [3.38, 6.96, 16.24], [0.11, 6.18, 18.08], [-5.9, 3.84, 18.15], [0.87, 8.55, 18.1], [5.0, 6.19, 7.42], [-0.85, 3.9, 6.94], [5.85, 8.48, 6.94], [-2.5, 3.1, 8.72], [-3.38, 5.41, 8.93], [8.39, 6.97, 8.93], [5.0, 6.19, 10.72], [-0.93, 3.8, 10.71], [5.93, 8.58, 10.71], [-2.5, 3.1, 12.58], [-3.43, 5.49, 12.58], [8.44, 6.9, 12.58], [5.0, 6.21, 14.44], [-0.95, 3.83, 14.45], [5.93, 8.59, 14.44], [-2.52, 3.12, 16.43], [-3.43, 5.45, 16.43], [8.38, 6.99, 16.2], [5.05, 6.24, 17.76], [-0.81, 3.86, 18.2], [5.92, 8.48, 18.22], [-1.88, 6.22, 31.46], [-2.92, 8.29, 30.25], [-3.97, 6.22, 28.78], [-5.01, 8.29, 27.55], [-2.8, 8.27, 24.83], [-3.81, 6.19, 23.58], [-1.54, 6.18, 22.1], [-2.51, 8.3, 20.92], [1.45, 8.29, 31.46], [0.42, 10.35, 30.25], [-0.63, 8.29, 28.78], [-1.67, 10.35, 27.55], [0.53, 10.34, 24.82], [-0.52, 8.28, 23.57], [1.76, 8.26, 22.12], [0.79, 10.39, 20.95], [-5.22, 4.16, 31.46], [-6.25, 6.22, 30.25], [2.71, 10.35, 28.78], [-8.34, 6.22, 27.55], [-6.13, 6.21, 24.78], [2.83, 10.3, 23.59], [-4.89, 4.14, 22.13], [-5.82, 6.22, 20.82], [1.45, 4.16, 31.46], [0.42, 6.22, 30.25], [-0.63, 4.16, 28.78], [-1.67, 6.22, 27.55], [0.55, 6.23, 24.79], [-0.49, 4.14, 23.59], [1.79, 4.21, 22.12], [0.72, 6.22, 20.8], [4.79, 6.22, 31.46], [3.76, 8.29, 30.25], [2.71, 6.22, 28.78], [1.67, 8.29, 27.55], [3.9, 8.28, 24.85], [2.87, 6.24, 23.59], [5.2, 6.27, 22.16], [4.07, 8.26, 20.94], [-1.88, 2.09, 31.46], [-2.92, 4.16, 30.25], [6.04, 8.29, 28.78], [-5.01, 4.16, 27.55], [-2.77, 4.16, 24.84], [6.19, 8.32, 23.61], [-1.59, 2.09, 22.11], [-2.62, 4.15, 20.87], [-5.22, 8.29, 31.46], [3.76, 4.16, 30.25], [2.71, 2.09, 28.78], [1.67, 4.16, 27.55], [3.91, 4.18, 24.85], [2.88, 2.13, 23.6], [-4.81, 8.26, 22.13], [4.14, 4.18, 21.08], [-1.88, 10.35, 31.46], [7.09, 6.22, 30.25], [6.04, 4.16, 28.78], [5.01, 6.22, 27.55], [7.26, 6.23, 24.81], [6.21, 4.15, 23.61], [-1.53, 10.4, 22.13], [7.45, 6.23, 20.82], [-8.56, 6.22, 31.46], [0.42, 2.09, 30.25], [9.38, 6.22, 28.78], [-1.67, 2.09, 27.55], [0.57, 2.11, 24.83], [9.57, 6.25, 23.58], [-8.12, 6.2, 22.14], [0.78, 2.07, 21.07]], "relaxed_positions_A": [[-5.01, 6.19, 7.42], [-0.85, 10.1, 6.94], [-4.16, 8.48, 6.94], [-2.5, 9.29, 8.72], [6.63, 5.41, 8.93], [-1.63, 6.97, 8.93], [-5.01, 6.19, 10.72], [-0.93, 10.0, 10.71], [-4.08, 8.58, 10.71], [-2.5, 9.29, 12.58], [6.58, 5.49, 12.58], [-1.57, 6.9, 12.58], [-4.97, 6.19, 14.51], [-0.92, 9.99, 14.41], [-4.04, 8.56, 14.44], [-2.47, 9.27, 16.35], [6.62, 5.43, 16.2], [-1.56, 6.9, 16.45], [-5.13, 6.21, 18.17], [-0.91, 10.08, 18.1], [-4.17, 8.53, 18.11], [-0.0, 12.38, 7.42], [4.15, 3.9, 6.94], [0.85, 2.29, 6.94], [2.5, 3.1, 8.72], [1.62, 5.41, 8.93], [-6.63, 6.97, 8.93], [-0.0, 12.39, 10.72], [4.08, 3.8, 10.71], [0.93, 2.39, 10.71], [2.5, 3.1, 12.58], [1.57, 5.49, 12.58], [-6.58, 6.9, 12.58], [-10.01, 6.19, 14.45], [4.11, 3.79, 14.44], [0.91, 2.4, 14.45], [2.51, 3.09, 16.29], [1.57, 5.43, 16.3], [-6.58, 6.94, 16.3], [-0.05, 12.34, 17.8], [4.12, 3.93, 18.17], [0.87, 2.2, 18.22], [-0.0, 6.19, 7.42], [-5.86, 3.9, 6.94], [0.85, 8.48, 6.94], [2.5, 9.29, 8.72], [-8.39, 5.41, 8.93], [3.38, 6.97, 8.93], [-0.0, 6.19, 10.72], [-5.93, 3.8, 10.71], [0.93, 8.58, 10.71], [2.5, 9.29, 12.58], [-8.44, 5.49, 12.58], [3.43, 6.9, 12.58], [-0.04, 6.19, 14.51], [-5.94, 3.83, 14.41], [0.92, 8.56, 14.39], [2.51, 9.3, 16.28], [-8.39, 5.46, 16.23], [3.37, 6.93, 16.23], [0.13, 6.18, 18.17], [-5.92, 3.85, 18.08], [0.9, 8.56, 18.02], [5.0, 6.19, 7.42], [-0.85, 3.9, 6.94], [5.85, 8.48, 6.94], [-2.5, 3.1, 8.72], [-3.38, 5.41, 8.93], [8.39, 6.97, 8.93], [5.0, 6.19, 10.72], [-0.93, 3.8, 10.71], [5.93, 8.58, 10.71], [-2.5, 3.1, 12.58], [-3.43, 5.49, 12.58], [8.44, 6.9, 12.58], [5.0, 6.2, 14.45], [-0.97, 3.82, 14.45], [5.93, 8.6, 14.44], [-2.55, 3.12, 16.42], [-3.44, 5.47, 16.45], [8.38, 6.97, 16.19], [5.03, 6.23, 17.8], [-0.81, 3.85, 18.16], [5.89, 8.5, 18.2], [-1.86, 6.22, 31.49], [-2.9, 8.29, 30.28], [-3.95, 6.22, 28.81], [-4.99, 8.29, 27.58], [-2.8, 8.27, 24.84], [-3.8, 6.19, 23.59], [-1.53, 6.17, 22.12], [-2.5, 8.3, 20.97], [1.47, 8.29, 31.49], [0.44, 10.35, 30.28], [-0.61, 8.29, 28.81], [-1.65, 10.36, 27.58], [0.53, 10.33, 24.83], [-0.53, 8.28, 23.58], [1.76, 8.27, 22.11], [0.79, 10.4, 20.96], [-5.2, 4.16, 31.49], [-6.23, 6.22, 30.28], [2.73, 10.35, 28.81], [-8.32, 6.23, 27.58], [-6.13, 6.21, 24.77], [2.82, 10.3, 23.6], [-4.9, 4.14, 22.14], [-5.81, 6.22, 20.81], [1.47, 4.16, 31.49], [0.44, 6.22, 30.28], [-0.61, 4.16, 28.81], [-1.65, 6.23, 27.58], [0.56, 6.23, 24.79], [-0.49, 4.13, 23.6], [1.78, 4.23, 22.13], [0.72, 6.23, 20.8], [4.81, 6.22, 31.49], [3.78, 8.29, 30.28], [2.73, 6.22, 28.81], [1.69, 8.29, 27.58], [3.9, 8.29, 24.86], [2.88, 6.25, 23.6], [5.2, 6.28, 22.15], [4.07, 8.26, 20.96], [-1.86, 2.09, 31.49], [-2.9, 4.16, 30.28], [6.06, 8.29, 28.81], [-4.99, 4.16, 27.58], [-2.77, 4.16, 24.86], [6.19, 8.32, 23.62], [-1.58, 2.09, 22.11], [-2.62, 4.16, 20.9], [-5.2, 8.29, 31.49], [3.78, 4.16, 30.28], [2.73, 2.09, 28.81], [1.69, 4.16, 27.58], [3.91, 4.19, 24.87], [2.87, 2.14, 23.61], [-4.83, 8.25, 22.13], [4.14, 4.17, 21.12], [-1.86, 10.35, 31.49], [7.12, 6.22, 30.28], [6.06, 4.16, 28.81], [5.03, 6.23, 27.58], [7.28, 6.23, 24.8], [6.2, 4.15, 23.61], [-1.53, 10.41, 22.14], [7.46, 6.22, 20.82], [-8.54, 6.22, 31.49], [0.44, 2.09, 30.28], [9.4, 6.22, 28.81], [-1.65, 2.1, 27.58], [0.58, 2.1, 24.87], [9.58, 6.25, 23.59], [-8.11, 6.2, 22.13], [0.79, 2.08, 21.12]], "largest_force_eV_per_A": 0.026}, "run_times": ["structure search with the learned potential PET-MAD and D3 (156 atoms): 201 s on 16 vCPUs (AMD EPYC).", "r²SCAN+rVV10 relaxation of a slab in our DFT code, 3 runs (72 to 156 atoms): 105 to 741 s each on 16 vCPUs (AMD EPYC).", "r²SCAN+rVV10 single point of a slab in our DFT code (156 atoms): 375 s on 60 vCPUs (Intel Xeon).", "r²SCAN+rVV10 single point of a slab in our DFT code, 2 runs (72 to 84 atoms): 151 to 157 s each on 16 vCPUs (AMD EPYC)."]}